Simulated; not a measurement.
{"series": "AlBrCl2* → AlBrCl* + Cl*, on the clean faces of conductors", "what_changes": "the face", "about": "These values are gathered from the members' own records, and the series may have further members that aren't given here. A pair of members is compared in the methods that have both. The methods disagree on it if two put it in opposite orders, each by more than any stated margin, and it's otherwise too close to tell if one is within that margin. Signs are counted likewise. A percentage is null where the mean size is within the margin. Agreement between methods doesn't show that they're right.", "quantities": [{"quantity": "the reaction's energy, in eV", "methods_and_checks": ["Plane-wave PAW DFT. rev-vdW-DF2 made the structures and vibrations, from starts that learned potentials proposed, and r²SCAN+rVV10, optB88-vdW and RPBE are single points on those structures. optB88-vdW is close kin to rev-vdW-DF2, so their agreement shows little, and RPBE has no dispersion, so it binds large fragments too weakly. A star marks what is adsorbed. Each fragment is alone in its cell on a clean face, where a film that grows is crowded and rough. Energies are electronic, with no zero-point energy unless they say so. Against 9 binding energies of H, O and small molecules on Ru, Rh and Ir, derived from measurements, the mean absolute error was 0.33 eV (29% of the mean size) in rev-vdW-DF2, 0.49 (43%) in r²SCAN+rVV10, 0.33 (29%) in optB88-vdW and 0.29 (25%) in RPBE. In rev-vdW-DF2, all of them were too strong. RPBE's error is mostly that of NH₃ and two alkanes, which it binds too weakly or not at all. In rev-vdW-DF2, 7 differences between them of over 0.2 eV (0.61 on average) were 25% off, and 100% had the right sign. So rev-vdW-DF2 missed our pass mark (0.2 eV and 25%, with differences under 50% off and 85% right in sign). Trends between faces are barely tested. No measured case had a halogen, a precursor or a large ligand, or was on Mo or a compound. In all 26 whole reactions that were checked against tabulated enthalpies (of metal halides, carbonyls and RuO₄), all four methods put the way from the gaseous precursor to the film too far uphill, by a mean 1.6 to 1.9 eV a molecule (47% to 57% of the mean size). Their spread doesn't show this error, and how it's shared among the steps is unknown."], "members": [{"member": "Al₃Sc(111)", "rev-vdW-DF2": -0.12, "r²SCAN+rVV10": -0.13, "optB88-vdW": -0.1, "RPBE": -0.13}, {"member": "Al₃Ta(110)", "rev-vdW-DF2": 0.45, "r²SCAN+rVV10": 0.53, "optB88-vdW": 0.47, "RPBE": 0.36}, {"member": "Al₃Ti(110)", "rev-vdW-DF2": 0.17, "r²SCAN+rVV10": 0.2, "optB88-vdW": 0.19, "RPBE": 0.1}, {"member": "D0₂₃-ZrAl₃(110)", "rev-vdW-DF2": -0.05, "r²SCAN+rVV10": -0.01, "optB88-vdW": -0.01, "RPBE": -0.12}, {"member": "γ-TiAl(110)", "rev-vdW-DF2": 0.13, "r²SCAN+rVV10": 0.18, "optB88-vdW": 0.15, "RPBE": 0.1}], "agreement": {"margin": 0.05, "all methods but RPBE": {"on_each_member's_sign": {"agree": 4, "disagree": 0, "too_close_to_tell": 1}, "on_each_pair's_order": {"agree": 9, "disagree": 0, "too_close_to_tell": 1}}, "all methods": {"on_each_member's_sign": {"agree": 4, "disagree": 0, "too_close_to_tell": 1}, "on_each_pair's_order": {"agree": 8, "disagree": 0, "too_close_to_tell": 2}}, "r²SCAN+rVV10 against rev-vdW-DF2": {"on_each_member's_sign": {"agree": 4, "disagree": 0, "too_close_to_tell": 1}, "on_each_pair's_order": {"agree": 9, "disagree": 0, "too_close_to_tell": 1}, "mean_difference": 0.038, "mean_absolute_difference_as_percent_of_the_mean_size": 22.8, "mean_absolute_difference_in_changes_between_members_as_percent_of_their_mean_size": 14.7}, "optB88-vdW against rev-vdW-DF2": {"on_each_member's_sign": {"agree": 4, "disagree": 0, "too_close_to_tell": 1}, "on_each_pair's_order": {"agree": 9, "disagree": 0, "too_close_to_tell": 1}, "mean_difference": 0.024, "mean_absolute_difference_as_percent_of_the_mean_size": 13.0, "mean_absolute_difference_in_changes_between_members_as_percent_of_their_mean_size": 2.9}, "RPBE against rev-vdW-DF2": {"on_each_member's_sign": {"agree": 4, "disagree": 0, "too_close_to_tell": 1}, "on_each_pair's_order": {"agree": 8, "disagree": 0, "too_close_to_tell": 2}, "mean_difference": -0.054, "mean_absolute_difference_as_percent_of_the_mean_size": 29.3, "mean_absolute_difference_in_changes_between_members_as_percent_of_their_mean_size": 14.7}}}, {"quantity": "the barrier, as the rise from the reactants to the highest of them, the top and the products, in eV", "methods_and_checks": ["Plane-wave PAW DFT. rev-vdW-DF2 made the structures and vibrations, from starts that learned potentials proposed, and r²SCAN+rVV10, optB88-vdW and RPBE are single points on those structures. optB88-vdW is close kin to rev-vdW-DF2, so their agreement shows little, and RPBE has no dispersion, so it binds large fragments too weakly. A star marks what is adsorbed. Each fragment is alone in its cell on a clean face, where a film that grows is crowded and rough. Energies are electronic, with no zero-point energy unless they say so. Against 15 barriers of small molecules on Ru, Rh, Ir and NiAl, derived from measurements (three are those of functionals that match molecular beams, one of them RPBE), the mean absolute error was 0.41 eV (46% of the mean size) in rev-vdW-DF2, 0.50 (55%) in r²SCAN+rVV10, 0.35 (39%) in optB88-vdW and 0.16 (18%) in RPBE. On average rev-vdW-DF2 put the 7 from the gas 0.56 eV (77%) too low, the 5 splittings on the surface 0.29 eV (31%) too low and the 3 recombinations 0.28 eV (22%) too high. In rev-vdW-DF2, 29 differences between them of over 0.2 eV (0.87 on average) were 58% off, and 86% had the right sign. So rev-vdW-DF2 missed our pass mark (0.2 eV and 25%, with differences under 50% off and 85% right in sign). RPBE met it. Trends between faces are barely tested. No measured case had a halogen, a precursor or a large ligand, or was on Mo or a silicide. In all 26 whole reactions that were checked against tabulated enthalpies (of metal halides, carbonyls and RuO₄), all four methods put the way from the gaseous precursor to the film too far uphill, by a mean 1.6 to 1.9 eV a molecule (47% to 57% of the mean size). Their spread doesn't show this error, and how it's shared among the steps is unknown."], "members": [{"member": "Al₃Sc(111)", "rev-vdW-DF2": 0.19, "r²SCAN+rVV10": 0.24, "optB88-vdW": 0.2, "RPBE": 0.22}, {"member": "Al₃Ta(110)", "rev-vdW-DF2": 0.5, "r²SCAN+rVV10": 0.59, "optB88-vdW": 0.5, "RPBE": 0.39}, {"member": "Al₃Ti(110)", "rev-vdW-DF2": 0.22, "r²SCAN+rVV10": 0.26, "optB88-vdW": 0.23, "RPBE": 0.22}, {"member": "D0₂₃-ZrAl₃(110)", "rev-vdW-DF2": 0.11, "r²SCAN+rVV10": 0.15, "optB88-vdW": 0.13, "RPBE": 0.11}, {"member": "γ-TiAl(110)", "rev-vdW-DF2": 0.19, "r²SCAN+rVV10": 0.24, "optB88-vdW": 0.21, "RPBE": 0.21}], "agreement": {"margin": 0.05, "all methods but RPBE": {"on_each_member's_sign": {"agree": 5, "disagree": 0}, "on_each_pair's_order": {"agree": 7, "disagree": 0, "too_close_to_tell": 3}}, "all methods": {"on_each_member's_sign": {"agree": 5, "disagree": 0}, "on_each_pair's_order": {"agree": 7, "disagree": 0, "too_close_to_tell": 3}}, "r²SCAN+rVV10 against rev-vdW-DF2": {"on_each_member's_sign": {"agree": 5, "disagree": 0}, "on_each_pair's_order": {"agree": 7, "disagree": 0, "too_close_to_tell": 3}, "mean_difference": 0.054, "mean_absolute_difference_as_percent_of_the_mean_size": 22.3, "mean_absolute_difference_in_changes_between_members_as_percent_of_their_mean_size": 13.6}, "optB88-vdW against rev-vdW-DF2": {"on_each_member's_sign": {"agree": 5, "disagree": 0}, "on_each_pair's_order": {"agree": 7, "disagree": 0, "too_close_to_tell": 3}, "mean_difference": 0.012, "mean_absolute_difference_as_percent_of_the_mean_size": 5.0, "mean_absolute_difference_in_changes_between_members_as_percent_of_their_mean_size": 6.2}, "RPBE against rev-vdW-DF2": {"on_each_member's_sign": {"agree": 5, "disagree": 0}, "on_each_pair's_order": {"agree": 7, "disagree": 0, "too_close_to_tell": 3}, "mean_difference": -0.012, "mean_absolute_difference_as_percent_of_the_mean_size": 13.2, "mean_absolute_difference_in_changes_between_members_as_percent_of_their_mean_size": 37.0}}}]}